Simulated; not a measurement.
{"formula": "Ni4InSe8", "space_group": "F-43m", "property": "Bader charges", "method": {"name": "r²SCAN, with Bader's analysis of the density", "program": "our DFT code", "known_error": "In our tests on over 100 crystals, our DFT code's and VASP's mean charges of an element differed by 0.01 e in the median, and by about 0.3 e at most, in perchlorates, where our DFT code's match a calculation with all the electrons."}, "notes": ["Sites are numbered by element in the order of the structure's list, and are given only where an element's atoms differ by 0.05 e or more.", "A Bader charge is not an oxidation state: in a salt it's usually smaller, and in an alloy it also counts how the atoms share the space.", "Our own script averages the atoms' charges, and gives any maximum of the density on a bond between two like atoms of a non-metal or metalloid to those atoms.", "Electrons between the atoms, as in an electride, count as an atom's unless the density has a maximum there.", "The remaining notes are on the crystal's structure and ground state.", "Without a U, r²SCAN can turn an insulating sulfide or selenide with moments into a metal, as r²SCAN did GaV₄S₈ in our tests, though most such metals had no gap in HSE06 either.", "r²SCAN can give a metal moments that are too large, or that the real one lacks, and can choose the wrong order."], "values": {"mean_charges_e": {"Ni": 0.58, "In": 1.06, "Se": -0.42}, "charges_of_unlike_sites_e": {"Se1": -0.53, "Se2": -0.31}, "mean_basin_volumes_Å3": {"Ni": 10.9, "In": 21.0, "Se": 26.5}}, "structure": {"cell": {"a": 10.349}, "sites": [["Ni", "16e", 0.3806, 0.3806, 0.3806], ["In", "4a", 0, 0, 0], ["Se", "16e", 0.1423, 0.1423, 0.1423], ["Se", "16e", 0.6115, 0.6115, 0.6115]], "relaxed_in": "r²SCAN", "starting_structure": "a calculated one from the Alexandria database"}, "ground_state": {"method": "r²SCAN", "program": "our DFT code", "energy_above_hull_meV_per_atom": 73, "magnetic_order": "ferromagnetic"}, "run_times": {"this_property": ["Our DFT code, r²SCAN single point with Bader charges (13 atoms, 432 k-points, spin-polarised): 40 s on 16 vCPUs (Intel Xeon)."]}}